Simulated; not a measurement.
{"property": "formation energy and charge levels of a defect in a 2D semiconductor or insulator", "host": "monolayer WSe₂ (2H)", "formula": "WSe2", "defect": "Tl on a site of Se", "symbol": "Tl_Se", "series": ["Atoms on a site of Se, in monolayer WSe₂, with what is put in changing", "Monolayers with Tl on the site of an anion, with the host changing"], "method": "Plane-wave PAW DFT in our DFT code, on a free-standing monolayer that repeats only in its plane, with no symmetry and no vibrations. r²SCAN+rVV10 made 67 rough relaxations in a cell of 48 sites at one k-point, from different sites, remade bonds, random moves and net spins, and from the lowest neutral shapes among 120 relaxations in a learned potential. The search had no starts from the learned potential PET-MAD. In 3,051 other cases its starts gave a neutral form over 0.1 eV (4% of a typical gap) below the other first starts' in 1.0%, and such a form of another defect in 2.4%. That test covered only neutral states. r²SCAN+rVV10 relaxed the lowest few at each charge in the main cell of 108 sites at Γ, and HSE06, which has no dispersion here, relaxed the lowest few of those, and each charge's shape at the next. r²SCAN+rVV10 also tried HSE06's lowest. rev-vdW-DF2 relaxed only r²SCAN+rVV10's lowest, or failing that HSE06's. Each of these three functionals has its own lattice, which is held. Forces were brought under 0.025 eV/Å. The charges from −2 to +2 were tried. The screened hybrid is a single point on HSE06's structure. It is r²SCAN with a share of exact exchange that follows the sheet's calculated screening, from 6% at short range to 100% at long range. Spin–orbit coupling is only in the values that name it, which are single points with any moment along the normal. Each listed charge's lowest state in the main cell was tested by our DFT code's search for lower electronic states. A charged cell is corrected to a lone defect by our own form of the dielectric-slab correction (after Komsa and others, Phys. Rev. X 4, 031044), with r²SCAN+rVV10's static polarisabilities and the far atoms' potentials.", "lab_check_and_known_error": "This kind missed its lab check for levels, sites and ionisation energies, and passed it for the type of doping. The levels were measured by tunnelling in Mo and W dichalcogenides on substrates, while these sheets are free, and are themselves uncertain by 0.1 to 0.35 eV. With spin–orbit shifts added, HSE06's one-electron levels missed 21 measured depths by 0.30 eV on average (14% of the gap, against a mark of 10%), mostly by being shallower, and ordered 87% of clearly different pairs rightly. Its charge transition levels missed 12 by 0.29 eV (15%), the screened hybrid's by 0.27 (14%), and both ordered only 55% rightly. HSE06 had the measured type of doping in 24 of 26 cases, and the site, shape or spin in 10 of 14, some of them measured on thicker crystals, and two hosts' ionisation energies missed by 3% on average. Before doubtful measurements were set aside those were 25 of 29, 10 of 15 and, for three hosts, 6%. No formation energy was checked against a measurement. In r²SCAN+rVV10, and mostly in Mo and W dichalcogenides, a cell about twice as large moved formation energies and levels by 0.02 eV on average (under 1% of the mean energy or gap), though a shallow carrier's can move by 0.2. In that functional VASP repeated 49 formation energies to 0.02 eV on average (0.7% of their mean size), and 99 levels to under 0.01 eV (0.3% of the gap). In 59 cases from across this kind, a search with three times the starts found an HSE06 state that was over 0.1 eV lower (4% of a typical gap) at 10 of 195 charges, by up to 0.85 eV, though at none in a Mo or W dichalcogenide.", "definitions": "A defect counts as named while its guests stay near their sites and no other atom leaves its own by most of a bond. Other defects of the same atoms, such as swaps, weren't searched in full. Charge transition levels are thermodynamic, between the lowest shapes and spins found at each charge, and include the weakly screened energy of charging a sheet in vacuum. Of the band gaps, only the screened hybrid's and G₀W₀'s have that energy too, so a level just beyond another method's edge (a negative depth) can be inside a free sheet's gap. The screened hybrid's depths can be a few tenths of an eV too large, as its gap is mostly wider than G₀W₀'s and lacks spin–orbit coupling. A substrate or a dielectric would narrow the gap, and make donors and acceptors shallower. A carrier spreads over the cell if its mean weight on the outer half of the atoms is over 60% of that on all. A charge that is only such a carrier isn't counted, and a method that doesn't hold a charge has no value for its levels. A defect that is positive at mid-gap acts as a donor, and one that is negative as an acceptor, while a neutral one may still be a deep trap. There two charges are given where a level lies within 0.1 eV, and a neutral defect's spread carrier counts as given up. The screening length is 2π times the in-plane polarisability. One-electron levels are Kohn–Sham eigenvalues above that method's valence band, aligned by the far atoms with no charge correction. They're among the ten bands on either side of the last filled one, less those that spread over the cell. Without spin or spin–orbit coupling each holds two electrons. HSE06's solid reservoirs have r²SCAN+rVV10's cells, which are scaled to its own minimum unless they hold layers, chains or molecules. In a limit that is rich in one of the host's elements, the monolayer sets the other's, and no further compound is considered. A method in which the monolayer is unstable against its elements has no such limits. Heights count from the bent sheet, and nearest atoms are in Å from the defect's middle, with z along the normal. Moments are Hirshfeld's. A small v is a vacancy.", "notes": ["At the charge +2, r²SCAN+rVV10 didn't hold a further hole at the defect.", "In r²SCAN+rVV10 the level to the charge -2 lies well inside the conduction band, and isn't listed."], "host_values": {"lattice_constants_Å": {"HSE06": [3.287], "r²SCAN+rVV10": [3.299], "rev-vdW-DF2": [3.304]}, "bonds_in_HSE06_Å": {"W–Se": [2.52]}, "band_gap_eV": {"HSE06": 2.08, "screened hybrid": 2.58, "r²SCAN+rVV10": 1.7, "rev-vdW-DF2": 1.6, "r²SCAN+rVV10 with spin–orbit coupling": 1.41, "G₀W₀ from r²SCAN, on HSE06's structure": 2.35}, "valence_band_from_the_vacuum_eV": {"HSE06": -5.47, "screened hybrid": -5.77, "r²SCAN+rVV10": -5.34, "rev-vdW-DF2": -5.31, "r²SCAN+rVV10 with spin–orbit coupling": -5.09}, "static_screening_length_in_r²SCAN+rVV10_Å": 44.1, "formation_energy_eV_per_formula_unit": {"HSE06": -1.94, "r²SCAN+rVV10": -1.62, "rev-vdW-DF2": -1.48}}, "formation_energy_when_neutral_eV": {"from hcp Tl and solid Se (P3_121)": {"HSE06": 2.96, "r²SCAN+rVV10": 2.92, "rev-vdW-DF2": 2.74}, "on the two limits": "They are lower bounds, since a guest's own compounds with the host's elements may form first, which can raise them by several eV.", "W-rich, with Tl from hcp Tl": {"HSE06": 1.99, "r²SCAN+rVV10": 2.1, "rev-vdW-DF2": 2.0}, "Se-rich, with Tl from hcp Tl": {"HSE06": 2.96, "r²SCAN+rVV10": 2.92, "rev-vdW-DF2": 2.74}}, "charge_with_the_Fermi_level_at_mid_gap": {"HSE06": "0", "screened hybrid": "0", "r²SCAN+rVV10": "0", "rev-vdW-DF2": "0"}, "charges_stable_within_the_gap": {"HSE06": [1, 0, -1], "screened hybrid": [1, 0, -1]}, "charge_transition_levels": [{"transition": "(+1/0)", "from_the_vacuum_eV": {"HSE06": -4.78, "screened hybrid": -4.83, "r²SCAN+rVV10": -4.84, "rev-vdW-DF2": -4.83, "r²SCAN+rVV10 with spin–orbit coupling": -4.84}, "above_the_valence_band_eV": {"HSE06": 0.69, "screened hybrid": 0.94, "r²SCAN+rVV10": 0.5, "rev-vdW-DF2": 0.48, "r²SCAN+rVV10 with spin–orbit coupling": 0.25}, "below_the_conduction_band_eV": {"HSE06": 1.39, "screened hybrid": 1.64, "r²SCAN+rVV10": 1.2, "rev-vdW-DF2": 1.12, "r²SCAN+rVV10 with spin–orbit coupling": 1.17}}, {"transition": "(0/-1)", "from_the_vacuum_eV": {"HSE06": -3.79, "screened hybrid": -3.82, "r²SCAN+rVV10": -3.84, "rev-vdW-DF2": -3.83, "r²SCAN+rVV10 with spin–orbit coupling": -3.85}, "above_the_valence_band_eV": {"HSE06": 1.68, "screened hybrid": 1.95, "r²SCAN+rVV10": 1.51, "rev-vdW-DF2": 1.49, "r²SCAN+rVV10 with spin–orbit coupling": 1.24}, "below_the_conduction_band_eV": {"HSE06": 0.4, "screened hybrid": 0.63, "r²SCAN+rVV10": 0.2, "rev-vdW-DF2": 0.11, "r²SCAN+rVV10 with spin–orbit coupling": 0.18}}], "agreement_of_the_methods": "HSE06, r²SCAN+rVV10 and rev-vdW-DF2 agree on the sign of the formation energy from the elements, and span 0.22 eV, or 7% of the largest. HSE06, screened hybrid, r²SCAN+rVV10 and rev-vdW-DF2 agree on its charge at mid-gap. From the vacuum, the 4 functionals' (+1/0) levels span 0.06 eV, or 3% of HSE06's gap. From the vacuum, the 4 functionals' (0/-1) levels span 0.05 eV, or 2% of HSE06's gap.", "states": [{"charge": 1, "method": "HSE06", "net_spin_μB": 0, "structure": "One Tl lies 1.47 Å outwards from a site of Se, with 3 W at 3.65 Å.", "Bader_charges_e": ["Tl +0.59"], "one_electron_levels_in_the_gap_eV": {"HSE06": ["1.40 (×2): empty, 66% on W, 29% on Se, 5% on Tl"], "r²SCAN+rVV10 with spin–orbit coupling": ["0.72 (×2): empty", "0.80 (×2): empty"]}, "charge_correction_eV": 0.82, "nearest_atoms": ["Tl 0.01 0.00 3.06", "W -0.01 -1.78 -0.12", "W -1.55 0.89 -0.12", "W 1.54 0.89 -0.12", "Se 1.59 -2.76 1.59", "Se 1.59 2.76 1.59", "Se -3.19 0.00 1.59", "Se -1.60 -2.76 1.59", "Se -1.60 2.76 1.59", "Se 3.18 0.00 1.59", "Se -0.01 0.00 -1.87"]}, {"charge": 0, "method": "HSE06", "net_spin_μB": 1, "structure": "One Tl lies 1.27 Å outwards from a site of Se, with 3 W at 3.45 and 3.50 (×2) Å.", "largest_moments_μB": ["W 0.45", "W 0.40", "W -0.07", "W -0.05"], "Bader_charges_e": ["Tl +0.49"], "one_electron_levels_in_the_gap_eV": {"HSE06": ["0.69: up, filled, 67% on W, 30% on Se", "1.69: up, empty, 67% on W, 27% on Se, 7% on Tl", "1.71: down, empty, 63% on W, 30% on Se, 7% on Tl", "1.77: down, empty, 65% on W, 27% on Se, 7% on Tl"], "r²SCAN+rVV10 with spin–orbit coupling": ["0.48: filled", "1.01: empty", "1.05: empty", "1.12: empty"]}, "nearest_atoms": ["Tl 0.00 0.02 2.86", "W 0.01 -1.76 -0.09", "W 1.62 0.83 -0.12", "W -1.63 0.85 -0.13", "Se -1.60 -2.76 1.60", "Se 1.61 2.72 1.59", "Se 1.61 -2.77 1.61", "Se -1.61 2.73 1.59", "Se 3.24 -0.03 1.61", "Se -3.23 -0.03 1.61", "Se 0.00 0.00 -1.84"]}, {"charge": -1, "method": "HSE06", "net_spin_μB": 2, "structure": "One Tl lies 1.07 Å outwards from a site of Se, with 3 W at 3.33 Å.", "largest_moments_μB": ["W 0.55", "W 0.55", "W 0.55", "Tl 0.08", "W -0.06", "W -0.06", "W -0.06"], "Bader_charges_e": ["Tl +0.35"], "one_electron_levels_in_the_gap_eV": {"HSE06": ["0.93 (×2): up, filled, 67% on W, 28% on Se, 5% on Tl", "0.12: down, filled, 52% on W, 32% on Tl, 16% on Se", "2.03 (×2): down, empty, 64% on W, 28% on Se, 8% on Tl"], "r²SCAN+rVV10 with spin–orbit coupling": ["0.72: filled", "0.79: filled", "1.34 (×2): empty"]}, "charge_correction_eV": 0.75, "nearest_atoms": ["Tl 0.00 0.00 2.68", "W 0.00 -1.85 -0.09", "W -1.60 0.92 -0.10", "W 1.60 0.93 -0.09", "Se 3.22 0.00 1.62", "Se 1.61 2.79 1.62", "Se -3.22 0.00 1.62", "Se -1.61 -2.79 1.62", "Se -1.61 2.79 1.62", "Se 1.61 -2.79 1.62", "Se 0.00 0.00 -1.78"], "next_states_found": [{"higher_by_eV": {"HSE06": 0.05}, "net_spin_μB": 0, "structure": "One Tl lies 1.11 Å outwards and 0.10 Å sideways from a site of Se, with 3 W at 3.33 (×2) and 3.37 Å. Of the host's atoms, these have drawn together: W–W from 3.29 to 2.88 Å."}]}], "run_times": ["r²SCAN+rVV10 single point in our DFT code (48 atoms): 18 s on 4 vCPUs (AMD EPYC).", "r²SCAN+rVV10 rough relaxations of the search, up to eight in turn, in our DFT code, 17 runs (48 atoms): 44 to 5,387 s each on 4 vCPUs (AMD EPYC 9755).", "relaxations with a learned potential, and not DFT (48 atoms): 6 s on one shared H100.", "r²SCAN+rVV10 single point in our DFT code, 5 runs (108 atoms): 36 to 194 s each on 16 vCPUs (AMD EPYC, AMD EPYC 9755).", "r²SCAN+rVV10 relaxation in our DFT code, 8 runs (108 atoms): 124 to 281 s each on 16 vCPUs (AMD EPYC 9755, Intel Xeon 6975P-C).", "HSE06 single point in our DFT code (108 atoms): 14 s on one H200.", "HSE06 relaxation in our DFT code, 9 runs (108 atoms): 14 to 34 s each on one H100.", "HSE06 search for a lower electronic state in our DFT code, 4 runs (108 atoms): 42 to 81 s each on one H100.", "r²SCAN+rVV10 search for a lower electronic state in our DFT code, 4 runs (108 atoms): 484 to 942 s each on 16 vCPUs (AMD EPYC 9755).", "screened hybrid single point in our DFT code (108 atoms): 24 s on one H100.", "screened hybrid single point with a search for a lower electronic state in our DFT code, 3 runs (108 atoms): 44 to 116 s each on one H100.", "rev-vdW-DF2 single point in our DFT code (108 atoms): 27 s on 16 vCPUs (AMD EPYC).", "rev-vdW-DF2 relaxation with a search for a lower electronic state in our DFT code, 3 runs (108 atoms): 117 to 468 s each on 16 vCPUs (AMD EPYC 9755).", "r²SCAN+rVV10 spin–orbit single point in our DFT code (108 atoms): 14 s on one H100.", "r²SCAN+rVV10 spin–orbit single point with a search for a lower electronic state in our DFT code, 3 runs (108 atoms): 19 to 49 s each on one H100."]}